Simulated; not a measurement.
{"formula": "Ta4WMo5", "space_group": "P4/mmm", "property": "relaxed structure and formation energy", "method": {"name": "r²SCAN", "program": "dft", "known_error": "On alloys and other crystals with few anions or none in our tests, it missed measured formation enthalpies by 0.05 eV per atom and volumes by 1.5% on average. Its competing phases and elements may have used any of our builds. Put on one zero, their energies agreed within 0.13 meV per atom in nine of ten, but about one magnetic run in fifty ended in another state."}, "notes": ["A learned potential took the relaxation's first steps, and DFT finished it. No distortion of lower symmetry was looked for, except any that an order of spins or orbitals brings, so the crystal may be unstable against one.", "The values with spin–orbit coupling rest on a further run, with no atom moved. All the others leave it out.", "The hull is built from a list of measured and predicted phases of these elements, in the same method. Most of those were relaxed by a learned potential and then loosely by DFT, which in a few left the potential's cell as it was.", "In our tests the cohesive energies of 22 transition metals missed by 0.4 eV per atom on average, and a compound carries its elements' errors in proportion.", "The states at the Fermi level are averaged over about 0.1 eV.", "A label such as Ta1 counts that element's sites, in the structure's order.", "The formation energy is relative to bcc Ta, bcc W and bcc Mo.", "Our list of phases has no other structure of this formula, so none was compared."], "structure": {"cell": {"a": 3.203, "c": 16.044}, "sites": [["Ta", "2g", 0, 0, 0.1987], ["Ta", "2g", 0, 0, 0.3994], ["W", "1a", 0, 0, 0], ["Mo", "1d", 0.5, 0.5, 0.5], ["Mo", "2h", 0.5, 0.5, 0.0966], ["Mo", "2h", 0.5, 0.5, 0.2983]], "relaxed_in": "r²SCAN", "before_relaxation": {"source": "a calculated one from the Alexandria database", "space_group": "P4/mmm", "cell": {"a": 3.217, "c": 16.089}, "sites": [["Ta", "2g", 0, 0, 0.1988], ["Ta", "2g", 0, 0, 0.3994], ["W", "1a", 0, 0, 0], ["Mo", "1d", 0.5, 0.5, 0.5], ["Mo", "2h", 0.5, 0.5, 0.0969], ["Mo", "2h", 0.5, 0.5, 0.2984]]}}, "values": {"formation_energy_eV_per_atom": -0.179, "energy_above_hull_meV_per_atom": 13, "cohesive_energy_eV_per_atom": 6.97, "band_gap_eV": 0.0, "states_at_fermi_level_per_eV_per_atom": 0.47, "unenhanced_sommerfeld_coefficient_mJ_per_K2_per_mol_of_atoms": 1.1, "density_g_per_cm3": 14.0, "volume_Å3_per_atom": 16.46, "magnetic_order": "none", "formation_energy_with_spin_orbit_eV_per_atom": -0.184, "band_gap_with_spin_orbit_eV": 0.0, "states_at_fermi_level_with_spin_orbit_per_eV_per_atom": 0.45, "dimensions_of_bonding": 3, "is_polar": false, "nearest_neighbours_Å": {"W–Mo": 2.74, "Ta–Mo": 2.77}, "neighbours": {"Ta1": "8 Mo (4 at 2.77 and 4 at 2.79 Å), 1 W at 3.19 Å and 5 Ta (4 at 3.20 and 1 at 3.22 Å)", "Ta2": "8 Mo (4 at 2.78 and 4 at 2.79 Å) and 6 Ta (4 at 3.20, 1 at 3.22 and 1 at 3.23 Å)", "W": "8 Mo at 2.74 Å, 2 Ta at 3.19 Å and 4 W at 3.20 Å", "Mo1": "8 Ta at 2.78 Å and 6 Mo (4 at 3.20 and 2 at 3.24 Å)", "Mo2": "4 W at 2.74 Å, 4 Ta at 2.79 Å and 6 Mo (1 at 3.10, 4 at 3.20 and 1 at 3.24 Å)", "Mo3": "8 Ta (4 at 2.77 and 4 at 2.79 Å) and 6 Mo (4 at 3.20 and 2 at 3.24 Å)"}, "lowest_mixture_of_other_formulas": [{"formula": "Ta2Mo3", "space_group": "I4/mmm", "share_of_atoms": 0.5, "formation_energy_eV_per_atom": -0.199, "structure_is_from": "Alexandria"}, {"formula": "Ta3W2Mo3", "space_group": "Immm", "share_of_atoms": 0.4, "formation_energy_eV_per_atom": -0.181, "structure_is_by_analogy": true}, {"formula": "TaMo", "space_group": "Pm-3m", "share_of_atoms": 0.1, "formation_energy_eV_per_atom": -0.199, "structure_is_from": "OQMD"}], "energy_above_that_mixture_meV_per_atom": 13}, "notes_on_the_results": {"notes": ["The relaxed crystal is itself among the listed phases, one from Alexandria.", "No lower state came from starting with parallel spins."]}, "run_times": {"relaxation_and_ground_state": ["The learned potential PET-MAD, first guess at the structure, which DFT may not use (10 atoms): 11 s on 4 vCPUs (Intel Xeon).", "r²SCAN single point, 5 runs (10 atoms): from 10 s (50 k-points, spin-polarised) to 18 s (256 k-points, spin-polarised, light settings) on 4 vCPUs (AMD EPYC), summing to 68 s.", "r²SCAN relaxation, 2 runs (10 atoms): 10 s (256 k-points, 5 steps) and 11 s (512 k-points, 4 steps) on 16 vCPUs (AMD EPYC).", "r²SCAN single point with band energies (10 atoms, 288 k-points, bands at 145 k-points): 10 s on 16 vCPUs (AMD EPYC).", "r²SCAN single point with density of states (10 atoms, 162 k-points, 1,296-point k-mesh for the density of states): 20 s on 4 vCPUs (AMD EPYC).", "r²SCAN+SOC single point with density of states (10 atoms, 162 k-points, 1,296-point k-mesh for the density of states): 29 s on 16 vCPUs (AMD EPYC).", "Together these used 23 vCPU-minutes."]}}